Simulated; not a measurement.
{"formula": "ZnSe", "space_group": "F-43m", "property": "relaxed structure and ground state", "method": {"name": "BEEF-vdW", "program": "VASP 6.6.1", "in_general": "The crystal is relaxed with density functional theory in VASP, a plane-wave PAW code, using BEEF-vdW, a nonlocal van der Waals functional that was trained on molecules, solids and surfaces, with spin. DFT starts from a learned potential's guess (PET-MAD or PET-OMat) where that lies near the starting structure, and from the starting structure too where the guess goes far. A few collinear magnetic orders are tried wherever a moment survives, and the relaxation keeps the starting symmetry unless such an order lowers it. All this is at 0 K, for perfectly ordered crystals, without zero-point energy, spin–orbit coupling or a Hubbard U. VASP gives the energies, forces and stresses, and our own optimiser moves the atoms and the cell, with the stress corrected for the finite cutoff."}, "values": {"volume_Å3_per_atom": 24.09, "density_g_per_cm3": 4.98, "formation_energy_eV_per_atom": -0.723, "band_gap_eV": 1.1, "least_direct_gap_eV": 1.1, "magnetic_order": "none"}, "structure": {"cell": {"a": 5.776}, "sites": [["Zn", "4a", 0, 0, 0], ["Se", "4c", 0.25, 0.25, 0.25]], "relaxed_in": "BEEF-vdW", "starting_structure": "a measured one from the Crystallography Open Database", "before_relaxation": {"space_group": "F-43m", "cell": {"a": 5.668}, "sites": [["Zn", "4a", 0, 0, 0], ["Se", "4c", 0.25, 0.25, 0.25]]}}, "measured": ["Measured at an unlisted temperature: a = 5.668 Å (Wyckoff, Crystal Structures, volume 1, 1963; COD 9008857). The relaxed volume is 5.8% larger."], "notes_on_the_results": {"notes": ["Relaxed ZnSe: space group F-43m, 2 atoms in the primitive cell, 24.09 Å³ per atom, 4.98 g/cm³", "Neighbours: Zn has 4 Se at 2.50 Å [ZnSe₄ tetrahedron]. Se has 4 Zn at 2.50 Å.", "Formation energy: −0.723 eV per atom, from hcp Zn (space group P6_3/mmc) and trigonal Se (space group P3_121).", "Magnetism: no moments survive from a start with parallel spins.", "Band gap (BEEF-vdW): 1.10 eV, direct, at Γ."]}, "run_times": {"this_calculation": ["VASP, BEEF-vdW single point, 2 runs (2 atoms): 11 s (432 k-points) and 14 s (5×5×5 k-mesh, spin-polarised, light settings) on 16 vCPUs (AMD EPYC).", "The learned potential PET-OMat, finite-difference Hessian to precondition DFT's relaxation (2 atoms): 8 s on 4 vCPUs (AMD EPYC).", "VASP, BEEF-vdW relaxation (2 atoms, 5×5×5 k-mesh, 3 steps): 21 s on 16 vCPUs (AMD EPYC).", "VASP, BEEF-vdW single point with band energies (2 atoms, 6×6×6 k-mesh, bands at 47 k-points): 13 s on 16 vCPUs (AMD EPYC).", "Together these used 16 vCPU-minutes."]}}